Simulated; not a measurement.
{"material": "amorphous Mg₀.₉Sm₀.₁O₁.₀₅ on Si₃Ge", "family": "amorphous insulators on silicon, germanium and other cubic channels", "design": {"channel": "Si3Ge", "host": "Mg", "guest": "Sm", "share": 0.1, "nitrogen": 0}, "what": "one cell of amorphous Mg₀.₉Sm₀.₁O₁.₀₅", "formula": "Mg55Sm6O64", "method": "Quenched from the melt with the learned potential PET-MAD, which also gave the vibrations, and relaxed with its cell in r²SCAN (our DFT code). The gap with vibrations is from one snapshot, so its difference from the gap at rest is noisy. A gap is at Γ. It passes over one filled level for every 20 anions, and up to as many empty ones that are spread over fewer than ten atoms. The optical permittivity is from r²SCAN in VASP.", "check_against_measurements": {"summary": "This method failed its check, against internal photoemission from one group on 12 channels and photoemission from seven groups on silicon. Between channels, a change in the insulator's conduction edge over the channel's valence edge was 0.68 eV off (root mean square), where 0.5 was allowed and predicting no change gives 0.70. A change of insulator was 0.69 eV off for electrons, against 0.64, and 0.87 for holes, against 0.92. Without silica, both were about twice as far off as predicting no change. Against internal photoemission, the conduction edges of insulators other than silica lay 0.5 eV too low on silicon, on average, and 0.5 eV too high on germanium. Barriers for holes were 0.7 eV too high on average, and Al₂O₃'s and HfO₂'s on silicon 0.9 to 2.3 eV too high. Nine of the alloy channels weren't compared, SiGe among them. The channel's gap, which the barrier for electrons subtracts, is unchecked, as are the density, the permittivity and the bonds.", "properties": {}}, "known_limit": "Where our DFT code holds a lanthanide's 4f shell in the core, it uses pslibrary's PAW files with an added f projector. That projector was set by agreement with VASP, so a repeat in VASP isn't wholly independent.", "caveats": ["The learned potential treated Sm as Y. DFT has Sm with its 4f shell in the core, so the edges leave out any 4f levels.", "By our own rule, a cell is partly crystallised if its cations' strongest Bragg peak is over half a perfect crystal's. Glassy ones have 0.15 to 0.4 of it, and some lie between.", "The hybrid's gaps of these glasses can miss those of real films by about 2 eV either way. Silica's is 9.9 eV against a measured 8.9 (Afanas'ev and Stesmans, 2000)."], "quench_ps": 13.8, "partly_crystallised": false, "density_g_cm3": 3.546, "optical_permittivity_zz": 3.051, "gap_ev": {"r2scan": 3.303, "hse06": 4.244, "dielectric_dependent_pbe0": 5.692, "dielectric_dependent_pbe0_with_vibrations": 5.457}, "cations": {"Mg": {"anions_around": 4.382, "median_bond_angstrom": 2.015}, "Sm": {"anions_around": 6.333, "median_bond_angstrom": 2.366}}, "largest_force_left_ev_angstrom": 0.049, "structure_from_learned_potential": {"lattice_angstrom": [[11.475, 0.0, 0.0], [0.0, 11.475, 0.0], [0.0, 0.0, 11.475]], "sites_fractional": [["O", 0.2966, 0.4757, 0.1527], ["Mg", 0.9007, 0.5769, 0.7447], ["O", 0.9586, 0.717, 0.4576], ["O", 0.4552, 0.0283, 0.1326], ["Mg", 0.3081, 0.9636, 0.7555], ["O", 0.1769, 0.5579, 0.8958], ["Mg", 0.7083, 0.2982, 0.8548], ["O", 0.4517, 0.5226, 0.9345], ["Mg", 0.2298, 0.2867, 0.3619], ["O", 0.7439, 0.6607, 0.101], ["O", 0.794, 0.6583, 0.8523], ["O", 0.4052, 0.2925, 0.3183], ["Mg", 0.8914, 0.8033, 0.8376], ["O", 0.7301, 0.8601, 0.7423], ["Mg", 0.8967, 0.753, 0.1027], ["O", 0.0916, 0.3723, 0.044], ["Mg", 0.9104, 0.4212, 0.2555], ["Mg", 0.8386, 0.5993, 0.4853], ["Mg", 0.8102, 0.1943, 0.5763], ["Mg", 0.2558, 0.2351, 0.6539], ["Mg", 0.2007, 0.3691, 0.9045], ["Mg", 0.2515, 0.046, 0.2556], ["Mg", 0.6714, 0.0673, 0.4338], ["Mg", 0.0466, 0.4035, 0.4907], ["Sm", 0.1917, 0.1335, 0.9961], ["Mg", 0.6726, 0.6912, 0.749], ["Mg", 0.0293, 0.5437, 0.9959], ["O", 0.4122, 0.5749, 0.4133], ["Mg", 0.2355, 0.9593, 0.5], ["O", 0.5269, 0.5586, 0.1917], ["O", 0.9936, 0.0716, 0.3011], ["Mg", 0.5349, 0.1472, 0.6823], ["O", 0.327, 0.7208, 0.1165], ["O", 0.3094, 0.826, 0.5797], ["Mg", 0.126, 0.7266, 0.865], ["O", 0.5213, 0.2831, 0.1082], ["Mg", 0.7634, 0.0302, 0.7782], ["Mg", 0.3466, 0.3129, 0.1427], ["O", 0.2221, 0.1977, 0.1847], ["O", 0.4729, 0.9899, 0.712], ["Sm", 0.355, 0.8809, 0.0151], ["O", 0.9911, 0.5562, 0.1785], ["Mg", 0.0153, 0.9676, 0.1514], ["Mg", 0.5246, 0.161, 0.23], ["O", 0.6953, 0.0731, 0.6173], ["O", 0.9182, 0.4526, 0.8936], ["O", 0.8874, 0.2745, 0.1668], ["O", 0.0081, 0.8161, 0.2346], ["O", 0.3322, 0.0388, 0.9082], ["O", 0.4203, 0.2359, 0.5971], ["O", 0.5176, 0.7442, 0.7034], ["Mg", 0.1354, 0.4579, 0.1891], ["Mg", 0.0479, 0.7825, 0.5852], ["O", 0.5144, 0.0677, 0.3776], ["Sm", 0.6611, 0.9578, 0.0818], ["O", 0.7868, 0.9356, 0.4169], ["O", 0.0624, 0.935, 0.5094], ["Mg", 0.9507, 0.8892, 0.3855], ["O", 0.69, 0.1222, 0.1844], ["Mg", 0.7227, 0.8988, 0.5776], ["O", 0.9982, 0.7207, 0.9732], ["Mg", 0.9027, 0.0536, 0.9579], ["Mg", 0.0293, 0.663, 0.3109], ["Mg", 0.5408, 0.4475, 0.0533], ["O", 0.8928, 0.4503, 0.4265], ["Mg", 0.9454, 0.2923, 0.0044], ["Mg", 0.6934, 0.5746, 0.2378], ["O", 0.8439, 0.2006, 0.8897], ["Mg", 0.2831, 0.6812, 0.4717], ["O", 0.4972, 0.496, 0.6643], ["O", 0.712, 0.6507, 0.3846], ["O", 0.5919, 0.8349, 0.2187], ["O", 0.9318, 0.9799, 0.8077], ["O", 0.7412, 0.586, 0.6285], ["O", 0.3034, 0.9001, 0.3339], ["O", 0.0997, 0.2184, 0.8346], ["Mg", 0.2037, 0.8039, 0.2236], ["O", 0.6405, 0.0392, 0.9037], ["Mg", 0.5691, 0.8933, 0.8199], ["Mg", 0.3142, 0.5793, 0.0094], ["Mg", 0.0523, 0.0729, 0.7213], ["Mg", 0.4416, 0.4123, 0.8052], ["O", 0.2772, 0.3849, 0.7488], ["O", 0.0787, 0.3529, 0.3133], ["O", 0.2101, 0.3509, 0.5204], ["Mg", 0.5012, 0.4374, 0.3355], ["Mg", 0.0506, 0.2179, 0.2023], ["O", 0.7269, 0.4146, 0.2452], ["Mg", 0.3489, 0.4429, 0.5834], ["O", 0.3233, 0.2726, 0.9742], ["O", 0.7669, 0.3185, 0.6876], ["Mg", 0.1631, 0.5142, 0.7191], ["O", 0.1918, 0.952, 0.1172], ["O", 0.2333, 0.1187, 0.4173], ["O", 0.5393, 0.8283, 0.977], ["Mg", 0.7446, 0.3675, 0.4026], ["Mg", 0.0582, 0.1032, 0.4637], ["O", 0.0151, 0.1174, 0.0596], ["Mg", 0.688, 0.8112, 0.3531], ["O", 0.1982, 0.6596, 0.3234], ["O", 0.2767, 0.8072, 0.8418], ["Mg", 0.8376, 0.141, 0.2695], ["O", 0.8537, 0.9259, 0.0668], ["Sm", 0.566, 0.6248, 0.5195], ["Mg", 0.5672, 0.7079, 0.0973], ["Sm", 0.9533, 0.3154, 0.7523], ["Mg", 0.7802, 0.5454, 0.972], ["Mg", 0.4665, 0.9254, 0.2916], ["Mg", 0.7123, 0.2937, 0.1276], ["Sm", 0.4782, 0.1588, 0.9567], ["Mg", 0.4045, 0.1748, 0.4467], ["O", 0.609, 0.4334, 0.4676], ["O", 0.6944, 0.4009, 0.9904], ["Mg", 0.3517, 0.7052, 0.7199], ["Mg", 0.4709, 0.8716, 0.5946], ["O", 0.2103, 0.0622, 0.6604], ["O", 0.7709, 0.202, 0.4147], ["O", 0.0109, 0.4681, 0.656], ["Mg", 0.3555, 0.6057, 0.2471], ["O", 0.0116, 0.7191, 0.7337], ["O", 0.2616, 0.5998, 0.6189], ["O", 0.9785, 0.1825, 0.6008], ["O", 0.5871, 0.8307, 0.4876], ["O", 0.5458, 0.2656, 0.8135], ["Mg", 0.6488, 0.4261, 0.6331]]}, "structure_after_r2scan": {"lattice_angstrom": [[11.586, -0.023, -0.001], [-0.023, 11.43, -0.16], [-0.001, -0.16, 11.54]], "sites_fractional": [["O", 0.2915, 0.4734, 0.153], ["Mg", 0.902, 0.5806, 0.7455], ["O", 0.9552, 0.7187, 0.4562], ["O", 0.437, 0.0329, 0.1451], ["Mg", 0.308, 0.9628, 0.7527], ["O", 0.1787, 0.5541, 0.894], ["Mg", 0.7112, 0.3016, 0.8544], ["O", 0.4548, 0.5259, 0.9412], ["Mg", 0.2273, 0.2877, 0.3622], ["O", 0.7437, 0.6657, 0.103], ["O", 0.7937, 0.6631, 0.8546], ["O", 0.4027, 0.2933, 0.3208], ["Mg", 0.8945, 0.8065, 0.8439], ["O", 0.731, 0.8615, 0.7375], ["Mg", 0.9019, 0.7488, 0.1023], ["O", 0.0901, 0.3679, 0.0337], ["Mg", 0.9089, 0.4228, 0.2599], ["Mg", 0.8366, 0.6021, 0.4849], ["Mg", 0.81, 0.1941, 0.5739], ["Mg", 0.252, 0.2314, 0.658], ["Mg", 0.2065, 0.3692, 0.9018], ["Mg", 0.2643, 0.0491, 0.2475], ["Mg", 0.6684, 0.0654, 0.4359], ["Mg", 0.0463, 0.407, 0.4908], ["Sm", 0.1883, 0.1374, 0.9929], ["Mg", 0.6758, 0.6943, 0.7491], ["Mg", 0.0315, 0.5414, 0.9932], ["O", 0.4106, 0.5741, 0.4085], ["Mg", 0.2366, 0.957, 0.4958], ["O", 0.5266, 0.5578, 0.1918], ["O", 0.9876, 0.0712, 0.3017], ["Mg", 0.5342, 0.1526, 0.6793], ["O", 0.3226, 0.7159, 0.1195], ["O", 0.3146, 0.8255, 0.5773], ["Mg", 0.1264, 0.7221, 0.8613], ["O", 0.5234, 0.2848, 0.1154], ["Mg", 0.7648, 0.0309, 0.7755], ["Mg", 0.3477, 0.3123, 0.1468], ["O", 0.2178, 0.2031, 0.1874], ["O", 0.4744, 0.996, 0.7169], ["Sm", 0.3516, 0.8777, 0.0161], ["O", 0.9916, 0.5525, 0.1777], ["Mg", 0.016, 0.9662, 0.1499], ["Mg", 0.5241, 0.1612, 0.2341], ["O", 0.6957, 0.0736, 0.6164], ["O", 0.9138, 0.4575, 0.895], ["O", 0.8853, 0.2742, 0.1714], ["O", 0.0071, 0.8151, 0.2345], ["O", 0.3314, 0.0377, 0.9062], ["O", 0.4171, 0.2397, 0.598], ["O", 0.5199, 0.7493, 0.7033], ["Mg", 0.1317, 0.4478, 0.1834], ["Mg", 0.0383, 0.7874, 0.5852], ["O", 0.5137, 0.071, 0.3807], ["Sm", 0.6709, 0.947, 0.0812], ["O", 0.7858, 0.9355, 0.4132], ["O", 0.0618, 0.936, 0.5084], ["Mg", 0.9488, 0.8908, 0.3835], ["O", 0.6878, 0.121, 0.1839], ["Mg", 0.7245, 0.8992, 0.5748], ["O", 0.0028, 0.716, 0.973], ["Mg", 0.9021, 0.0544, 0.9549], ["Mg", 0.0299, 0.663, 0.311], ["Mg", 0.5413, 0.4455, 0.0549], ["O", 0.8918, 0.4505, 0.4302], ["Mg", 0.9385, 0.2942, 0.0111], ["Mg", 0.6925, 0.5766, 0.2357], ["O", 0.8444, 0.203, 0.8917], ["Mg", 0.2826, 0.6753, 0.4749], ["O", 0.5025, 0.4956, 0.6705], ["O", 0.7114, 0.6519, 0.3849], ["O", 0.5845, 0.8327, 0.2198], ["O", 0.9338, 0.9821, 0.8033], ["O", 0.7443, 0.5871, 0.6287], ["O", 0.3026, 0.9025, 0.333], ["O", 0.1108, 0.2148, 0.8206], ["Mg", 0.2019, 0.8052, 0.2277], ["O", 0.6492, 0.0353, 0.9053], ["Mg", 0.5708, 0.8943, 0.8184], ["Mg", 0.3128, 0.5746, 0.0122], ["Mg", 0.0534, 0.0665, 0.7092], ["Mg", 0.4467, 0.4152, 0.8086], ["O", 0.2847, 0.3832, 0.7505], ["O", 0.0765, 0.3543, 0.3145], ["O", 0.2063, 0.3497, 0.5244], ["Mg", 0.5018, 0.4374, 0.3332], ["Mg", 0.0462, 0.2121, 0.2076], ["O", 0.7271, 0.417, 0.2487], ["Mg", 0.3575, 0.4289, 0.5888], ["O", 0.3274, 0.2781, 0.9767], ["O", 0.7657, 0.3186, 0.6873], ["Mg", 0.172, 0.5084, 0.7139], ["O", 0.1875, 0.9508, 0.1198], ["O", 0.2326, 0.119, 0.4136], ["O", 0.5395, 0.8256, 0.9745], ["Mg", 0.7429, 0.369, 0.404], ["Mg", 0.061, 0.1028, 0.4593], ["O", 0.0103, 0.1169, 0.061], ["Mg", 0.6834, 0.8109, 0.3514], ["O", 0.1963, 0.6634, 0.3286], ["O", 0.2738, 0.8055, 0.837], ["Mg", 0.8333, 0.1415, 0.2719], ["O", 0.8625, 0.9185, 0.0554], ["Sm", 0.5618, 0.6281, 0.5212], ["Mg", 0.5602, 0.7034, 0.0951], ["Sm", 0.9576, 0.3152, 0.7532], ["Mg", 0.78, 0.5493, 0.9718], ["Mg", 0.464, 0.9263, 0.2955], ["Mg", 0.7103, 0.2946, 0.131], ["Sm", 0.4822, 0.1557, 0.9563], ["Mg", 0.4003, 0.1767, 0.447], ["O", 0.6058, 0.4308, 0.4683], ["O", 0.6958, 0.4019, 0.9944], ["Mg", 0.3552, 0.7071, 0.7181], ["Mg", 0.4725, 0.8776, 0.596], ["O", 0.2131, 0.0572, 0.6546], ["O", 0.7647, 0.2028, 0.4153], ["O", 0.0156, 0.4727, 0.6572], ["Mg", 0.3504, 0.6046, 0.2485], ["O", 0.01, 0.7245, 0.7333], ["O", 0.2731, 0.5937, 0.6197], ["O", 0.9764, 0.1771, 0.5953], ["O", 0.5866, 0.8396, 0.4865], ["O", 0.5497, 0.2678, 0.8142], ["Mg", 0.652, 0.4287, 0.6325]]}, "run_times": ["r²SCAN and HSE06 on the channel's crystal in our DFT code (8 atoms): 120 s on 16 vCPUs (Intel Xeon).", "melt, quench and vibrations of the glass with PET-MAD, 6 runs (125 atoms): 2,139 to 2,365 s each on 4 vCPUs (AMD EPYC).", "r²SCAN relaxation of the glass in our DFT code, 6 runs (125 atoms): 99 to 243 s each on 16 vCPUs (AMD EPYC).", "levels of the glass in our DFT code, once with HSE06 and twice with dielectric-dependent PBE0, 6 runs (125 atoms): 297 to 491 s each on 16 vCPUs (AMD EPYC, Intel Xeon).", "melt and quench of the insulator on the channel with PET-MAD, 10 runs (237 atoms): 718 to 1,491 s each on 16 vCPUs (AMD EPYC, Intel Xeon).", "r²SCAN relaxation of the stack in our DFT code, 10 runs (237 atoms): 140 to 295 s each on 16 vCPUs (AMD EPYC)."]}